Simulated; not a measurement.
{"formula": "RuAl6", "space_group": "Cmcm", "property": "plasma frequency and Fermi velocity", "method": {"name": "r²SCAN", "program": "The DFT code and BoltzTraP2 26.3.1", "known_error": "In our tests on 28 metals, its plasma frequencies missed the measured ones by 13% in the median and were mostly too high, most of all in the magnets Fe and FeSn, at 1.7 and 2.6 times the measured."}, "notes": ["BoltzTraP2 interpolated the bands from 1098 irreducible k-points. The sums over the Fermi surface are at 300 K, without spin–orbit coupling. The plasma frequency is Drude's, unscreened. All electrons are taken to have one mean free path λ, which isn't calculated. Correlations that make electrons heavier are left out."], "structure": {"cell": {"a": 7.465, "b": 6.505, "c": 8.945}, "sites": [["Ru", "4c", 0, 0.0349, 0.25], ["Al", "8e", 0.1806, 0, 0], ["Al", "8f", 0, 0.3577, 0.0988], ["Al", "8g", 0.1805, 0.7007, 0.25]], "relaxed_in": "r²SCAN", "starting_structure": "a calculated one from the Materials Project"}, "values": {"plasma_frequency_eV": 3.29, "rms_fermi_velocity_1e5_m_per_s": 4.77, "resistivity_times_mean_free_path_1e-16_ohm_m2": 25.3, "lowest_plasma_frequency_eV": 1.87, "highest_plasma_frequency_eV": 4.14, "resistivity_times_mean_free_path_along_best_axis_1e-16_ohm_m2": 17.3, "resistivity_times_mean_free_path_along_worst_axis_1e-16_ohm_m2": 66.0}, "ground_state": {"method": "r²SCAN", "program": "dft", "energy_above_hull_meV_per_atom": 0, "magnetic_order": "none"}, "notes_on_the_results": {"notes": ["The plasma frequency is 4.14 eV along b, 3.45 along c and 1.87 along a, with a root mean square of 3.29.", "The resistivity times λ is 17.3 × 10⁻¹⁶ Ω m² along b, 22.0 along c and 66.0 along a, with a harmonic mean of 25.3."]}, "run_times": {"this_property": ["r²SCAN single point with band energies, 7 runs (14 atoms, 216 k-points): from 4 s (bands at 80 k-points) to 28 s (bands at 1,098 k-points) on 16 vCPUs (AMD EPYC), summing to 1.7 min.", "BoltzTraP2, band interpolation and Boltzmann transport, 4 runs (14 atoms, 5 bands): from 6 s (80 irreducible k-points) to 10 s (1,098 irreducible k-points) on 4 vCPUs (AMD EPYC), summing to 30 s.", "Together these used 29 vCPU-minutes."]}}